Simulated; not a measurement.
{"formula": "Mn12Fe17", "space_group": "I-43m", "property": "Bader charges", "method": {"name": "r²SCAN, with Bader's analysis of the density", "program": "our DFT code", "known_error": "In our tests on over 100 crystals, our DFT code's and VASP's mean charges of an element differed by 0.01 e in the median, and by about 0.3 e at most, in perchlorates, where our DFT code's match a calculation with all the electrons."}, "notes": ["Sites are numbered by element in the order of the structure's list, and are given only where an element's atoms differ by 0.05 e or more.", "A range is over the atoms of one site, which the magnetic order or its distortion makes unlike.", "A Bader charge is not an oxidation state: in a salt it's usually smaller, and in an alloy it also counts how the atoms share the space.", "Our own script averages the atoms' charges, and gives any maximum of the density on a bond between two like atoms of a non-metal or metalloid to those atoms.", "Electrons between the atoms, as in an electride, count as an atom's unless the density has a maximum there.", "The remaining notes are on the crystal's structure and ground state.", "r²SCAN puts the magnetic metals Cr, Fe and Co too low in energy beside many of their compounds, so one that has been made can seem unstable, most of all where that element is among its competing phases.", "r²SCAN can give a metal moments that are too large, or that the real one lacks, and can choose the wrong order.", "r²SCAN's large moments on Mn made several metals' volumes over 5% too large in our tests."], "caution": "The crystal's structure or ground state is in some doubt; see the notes after the results.", "structure": {"cell": {"a": 8.954}, "sites": [["Mn", "24g", 0.0904, 0.0904, 0.2796], ["Fe", "2a", 0, 0, 0], ["Fe", "8c", 0.3154, 0.3154, 0.3154], ["Fe", "24g", 0.1392, 0.1392, 0.5396]], "relaxed_in": "r²SCAN", "starting_structure": "a calculated one from the Alexandria database"}, "values": {"mean_charges_e": {"Mn": 0.04, "Fe": -0.03}, "charges_of_unlike_sites_e": {"Mn": {"from": 0.0, "to": 0.08}, "Fe1": 0.09, "Fe2": 0.08, "Fe3": {"from": -0.11, "to": -0.02}}, "mean_basin_volumes_Å3": {"Mn": 12.0, "Fe": 12.6}}, "ground_state": {"method": "r²SCAN", "program": "our DFT code", "energy_above_hull_meV_per_atom": 180, "magnetic_order": "ferrimagnetic"}, "notes_on_the_results": {"notes": ["The remaining notes are on the crystal's structure and ground state.", "A non-collinear magnetic order, of which none was calculated, is likely to be lower.", "In its magnetic order, a distortion strains the crystal by up to 0.5% and shifts atoms by up to 0.10 Å, which is averaged out in the structure that is given."]}, "run_times": {"this_property": ["Our DFT code, r²SCAN single point with Bader charges (29 atoms, 294 k-points, spin-polarised): 33 min on 16 vCPUs (Intel Xeon)."]}}